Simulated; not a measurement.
{"film": "amorphous Ga₂O₃", "guest": "Y", "charge": "+3", "method": "Plane-wave PAW DFT in our DFT code, at Γ, in fixed periodic cells with one added atom of the guest. Many starts were proposed by a learned potential, and r²SCAN found every structure here, with a cutoff of 330 eV, coarse grids and a held total spin. Energies are single points at those structures, with a free spin and the program's search for lower electronic states, in r²SCAN, r²SCAN+rVV10 and PBEsol at 570 eV, and in HSE06 and DD-PBE0 at 510 eV. (The cutoffs are smooth, and the program's warnings quote their upper ends, 10% higher.) Another method may prefer another site, spin or path than r²SCAN's. DD-PBE0 is PBE0 with 1/ε∞ of exact exchange, here 0.29. A full shell with a wide gap was tested for a magnetic state only in r²SCAN. There is no spin–orbit coupling, and no thermal or zero-point term. A cell's highest filled and lowest empty Kohn–Sham levels are given where they lie at the guest, shifted for its images, which can put them outside the gap.", "cells": "The film is modelled by 6 periodic cells, with no surface, which were chosen from 8 for a low energy and a wide gap. First the learned potential PET-MAD-S 1.6 quenched them from the melt at a median rate of about 50 K/ps, with springs to keep hot anions from pairing. r²SCAN, in an earlier build of our DFT code, then aged each by keeping whichever of over 100 local disturbances lowered it, and r²SCAN+rVV10 relaxed it to zero stress. This record uses 2 of them.", "check_against_measurements": "This film and charge haven't been checked. In the method's main check, which it missed, singly charged ions' barriers in SiO₂ and As₂Se₃ were about a quarter too low. Six looser comparisons were from 56% too low to 31% too high, and four disputed or doubtful measurements were missed by factors of 2 to 9.", "known_errors": "Cells' barriers scatter by a median 21% of their mean. A missed chain leaves a barrier too high, and a missed site too low. Searched twice as hard from another seed, 11 barriers under 2.8 eV moved by a mean of 7% (37% at worst). Higher ones are usually too high: 11 moved by a mean of 12% (39% at worst), mostly downwards. The RPA, at r²SCAN's structures, differed from 113 full shells' barriers by a mean of 4%, and VASP's r²SCAN from 14 barriers by 1%. In cells four times as large, 9 barriers at charge +1 moved by a mean of 1.4%, and 3 other saddles weren't found again. Real films have rarer and deeper traps, and other defects, than a few small cells do.", "film_alone": {"atoms_in_a_cell": {"Ga": 42, "O": 63}, "density_g_per_cm3": 5.33, "r²SCAN_permittivity_at_Γ_as_a_median_of_three_cells": {"static": 11.27, "optical": 3.47}, "gap_at_Γ_eV": {"r²SCAN": 2.6, "r²SCAN+rVV10": 2.55, "PBEsol": 1.95, "HSE06": 3.78, "DD-PBE0": 4.93}}, "definitions": "A cell's barrier is the highest top on the lowest chain of hops found that takes the guest from its lowest site to a site at least 10 Å away, and counts from the lowest site. The search, in r²SCAN, pulled the guest from the low sites in many directions, ran elastic bands between some of them, converged the saddles that mattered, and relaxed to both sides of each. The other methods were run only at the first site and r²SCAN's one or two highest tops, so they can miss their own highest. It's that atom's own barrier, with no field and no other defect. The charge is the whole cell's, and the barrier has no correction for its images. The film's strain energy is that of its atoms as they stand, with the guest taken away, over the untouched film. Its lasting change compares the last site with the first, each emptied and relaxed. Two of the film's atoms count as bonded up to 0.33 Å over their covalent radii's sum, unless both are Si, Ge, B or P and they share two or more N, O or C neighbours. A bond is listed as broken or made only if their distance also changes by over 0.5 Å, and a metal's contacts with metals, Si or Ge aren't listed.", "this_charge's_mean_energy_over_the_stablest_at_mid-gap_eV": {"r²SCAN": 0.0, "HSE06": 0.0}, "mean_barrier_eV": {"r²SCAN": 4.37, "r²SCAN+rVV10": 4.39, "PBEsol": 4.04, "HSE06": 4.34, "DD-PBE0": 4.36}, "methods_spread_percent_of_r²SCAN's": 8, "methods_agree_on_the_cells'_order": true, "rates": {"about": "log₁₀ of the rate a second of such a move, from each method's mean barrier, with an assumed prefactor of 10¹³ a second, no field, and the film and the charge unchanged. An error of 0.2 eV is 1.5 powers of ten at 400 °C.", "100 °C": {"r²SCAN": -46.0, "r²SCAN+rVV10": -46.3, "PBEsol": -41.6, "HSE06": -45.6, "DD-PBE0": -45.9, "r²SCAN's_slowest_and_fastest_cells": [-56.0, -36.1]}, "400 °C": {"r²SCAN": -19.7, "r²SCAN+rVV10": -19.9, "PBEsol": -17.2, "HSE06": -19.5, "DD-PBE0": -19.6, "r²SCAN's_slowest_and_fastest_cells": [-25.2, -14.2]}}, "by_cell": {"cell 1": {"search": "8 paths that a learned potential proposed, 306 pulls and 11 bands met 137 sites and 44 converged saddles, in 12,442 force calls, of which the last 5,029 gained little or nothing.", "barrier_eV": {"r²SCAN": 3.63, "r²SCAN+rVV10": 3.63, "PBEsol": 3.31, "HSE06": 3.66, "DD-PBE0": 3.7, "r²SCAN in VASP 6.6.1": 3.63}, "r²SCAN": {"lowest_site": {"film's_bonds_changed": {"broken": {"Ga–O": 6}, "made": {"Ga–O": 3}}, "neighbours_Å": "O 2.14, O 2.19, O 2.27, O 2.41, O 2.47, O 2.97", "guest's_Bader_charge_e": 2.28, "cell's_moment_μB": 0, "film's_strain_energy_eV": 4.79, "atoms_within_3.6_Å_of_the_guest_xyz": "O -0.39 -1.56 -1.41; O -0.75 -1.65 1.23; O -1.83 0.93 0.97; O -1.39 1.16 -1.60; O 2.44 -0.32 -0.24; O 1.79 -0.55 2.31; Ga -0.41 -3.09 -0.04; Ga -2.01 2.45 -0.40; Ga 0.67 -1.29 -2.85; O 1.64 0.38 -2.73; O 1.43 -2.86 0.51; O 0.12 2.20 2.63; Ga 1.63 1.23 2.93; Ga 1.41 -2.36 2.29; Ga -2.07 -1.56 2.47; Ga -3.02 0.34 -1.93"}, "highest_top": {"distance_from_the_lowest_site_Å": 4.4, "film's_bonds_changed_since_then": {"broken": {"Ga–O": 6}, "made": {"Ga–O": 8}}, "neighbours_Å": "O 2.06, O 2.07, O 2.09, O 2.69, O 2.88, O 2.98, O 3.01", "guest's_Bader_charge_e": 2.24, "cell's_moment_μB": 0, "film's_strain_energy_eV": 6.59, "atoms_within_3.6_Å_of_the_guest_xyz": "O 1.49 -1.41 -0.18; O 0.07 1.24 1.65; O -1.54 0.71 -1.22; O 2.17 0.95 -1.27; O 0.12 -2.01 2.06; Ga 1.88 -1.11 -1.98; O -2.18 -1.84 0.88; O 0.38 -0.41 -2.96; Ga 0.20 -0.16 3.02; Ga -1.70 -0.38 -2.70; Ga 1.95 -2.46 1.29; O 2.08 -0.73 2.61; Ga -1.98 1.97 2.02; O -1.88 -2.17 -2.00; O -1.69 0.23 3.06; Ga -2.29 2.41 -1.28"}, "hops": [{"top_eV": 3.03, "neighbours_at_the_top_Å": "O 2.06, O 2.10, O 2.22, O 2.28, O 2.32, O 2.98", "next_site_eV": 1.35, "neighbours_there_Å": "O 2.23, O 2.24, O 2.25, O 2.29, O 2.33, O 2.42, O 2.50, O 2.70", "guest_moves_Å": 3.7, "film's_largest_move_Å": 2.4, "lesser_sites_passed": 5}, {"top_eV": 3.2, "neighbours_at_the_top_Å": "O 2.15, O 2.24, O 2.27, O 2.29, O 2.33, O 2.41, O 2.67", "next_site_eV": 2.54, "neighbours_there_Å": "O 2.12, O 2.25, O 2.30, O 2.30, O 2.33, O 2.47, O 2.81", "guest_moves_Å": 2.0, "film's_largest_move_Å": 2.5, "lesser_sites_passed": 3}, {"top_eV": 3.63, "neighbours_at_the_top_Å": "O 2.06, O 2.07, O 2.09, O 2.69, O 2.88, O 2.98, O 3.01", "next_site_eV": 1.84, "neighbours_there_Å": "O 2.14, O 2.16, O 2.16, O 2.26, O 2.56, O 2.70, O 3.02", "guest_moves_Å": 2.4, "film's_largest_move_Å": 1.0}, {"top_eV": 2.75, "neighbours_at_the_top_Å": "O 2.17, O 2.18, O 2.18, O 2.30, O 2.35, O 2.57, O 2.88", "next_site_eV": 2.09, "neighbours_there_Å": "O 2.17, O 2.20, O 2.21, O 2.23, O 2.47, O 2.62, O 2.88, O 2.98", "guest_moves_Å": 0.7, "film's_largest_move_Å": 1.9, "lesser_sites_passed": 4}, {"top_eV": 3.21, "neighbours_at_the_top_Å": "O 2.12, O 2.17, O 2.18, O 2.29, O 2.41, O 2.75, O 2.81", "next_site_eV": 0.82, "neighbours_there_Å": "O 2.10, O 2.12, O 2.23, O 2.28, O 2.40, O 2.67, O 3.01", "guest_moves_Å": 2.0, "film's_largest_move_Å": 1.9, "lesser_sites_passed": 6}, {"top_eV": 3.44, "neighbours_at_the_top_Å": "O 2.13, O 2.28, O 2.28, O 2.33, O 2.78, O 2.81, O 3.01", "next_site_eV": 2.45, "neighbours_there_Å": "O 2.15, O 2.35, O 2.36, O 2.40, O 2.41, O 2.47, O 2.54", "guest_moves_Å": 5.7, "film's_largest_move_Å": 1.9, "lesser_sites_passed": 7}], "film's_bonds_changed_at_the_end": {"broken": {"Ga–O": 13}, "made": {"Ga–O": 13}}, "lasting_change_in_the_film_eV": 0.46}}, "cell 2": {"search": "5 paths that a learned potential proposed, 516 pulls and 19 bands met 283 sites and 63 converged saddles, in 24,590 force calls, of which the last 9,686 gained little or nothing.", "barrier_eV": {"r²SCAN": 5.11, "r²SCAN+rVV10": 5.15, "PBEsol": 4.76, "HSE06": 5.02, "DD-PBE0": 5.03}, "r²SCAN": {"lowest_site": {"film's_bonds_changed": {"broken": {"Ga–O": 11}, "made": {"Ga–O": 14}}, "neighbours_Å": "O 2.25, O 2.27, O 2.28, O 2.29, O 2.29, O 2.34, O 3.15", "guest's_Bader_charge_e": 2.31, "cell's_moment_μB": 0, "film's_strain_energy_eV": 5.01, "atoms_within_3.6_Å_of_the_guest_xyz": "O -1.89 0.81 -0.92; O -1.01 0.46 1.97; O -0.05 -1.01 -2.05; O 0.32 2.22 -0.47; O 2.17 -0.05 0.74; O -1.12 -1.88 0.83; O 1.10 -2.95 -0.09; Ga 0.09 -2.74 -1.66; Ga -1.59 -1.19 2.64; Ga 2.49 1.48 1.67; Ga -2.07 2.60 -0.62; Ga -3.34 -0.27 -0.52; Ga 0.98 2.65 -2.13; O 1.41 1.06 -3.07; Ga 0.19 -3.20 1.58"}, "highest_top": {"distance_from_the_lowest_site_Å": 3.2, "film's_bonds_changed_since_then": {"broken": {"Ga–O": 19}, "made": {"Ga–O": 17}}, "neighbours_Å": "O 2.08, O 2.16, O 2.21, O 2.41, O 2.49, O 2.67, O 2.90", "guest's_Bader_charge_e": 2.28, "cell's_moment_μB": 0, "film's_strain_energy_eV": 8.76, "atoms_within_3.6_Å_of_the_guest_xyz": "O 1.31 -1.56 -0.42; O -1.47 0.51 -1.50; O 1.56 1.55 0.18; O -2.13 -0.44 1.04; O -1.03 2.23 0.43; O 0.39 -1.35 2.28; O -0.54 -1.64 -2.34; Ga -2.88 -0.46 -0.78; Ga -2.24 1.38 1.74; Ga 0.59 3.08 0.41; Ga 2.25 -2.02 1.05; Ga -2.16 2.16 -1.09; O -0.74 1.44 2.84; Ga 0.73 -2.89 -1.60; Ga 3.09 1.25 1.04; O 3.04 -0.45 1.76; Ga 0.19 -0.04 3.58"}, "hops": [{"top_eV": 4.33, "top_is": "the highest point of a pull or a band, as no saddle converged", "neighbours_at_the_top_Å": "O 2.12, O 2.15, O 2.25, O 2.37, O 2.50, O 3.03", "next_site_eV": 0.62, "neighbours_there_Å": "O 2.24, O 2.25, O 2.26, O 2.27, O 2.27, O 2.29", "guest_moves_Å": 0.0, "film's_largest_move_Å": 1.0}, {"top_eV": 3.51, "neighbours_at_the_top_Å": "O 2.11, O 2.20, O 2.23, O 2.39, O 2.78, O 2.84, O 3.16", "next_site_eV": 1.34, "neighbours_there_Å": "O 2.16, O 2.19, O 2.27, O 2.33, O 2.35, O 2.52, O 2.67", "guest_moves_Å": 1.5, "film's_largest_move_Å": 2.0, "lesser_sites_passed": 6}, {"top_eV": 5.11, "neighbours_at_the_top_Å": "O 2.08, O 2.16, O 2.21, O 2.41, O 2.49, O 2.67, O 2.90", "next_site_eV": 3.88, "neighbours_there_Å": "O 2.26, O 2.26, O 2.32, O 2.32, O 2.47, O 2.58, O 2.60, O 2.65, O 2.85", "guest_moves_Å": 3.6, "film's_largest_move_Å": 1.6, "lesser_sites_passed": 3}, {"top_eV": 4.61, "top_is": "the highest point of a pull or a band, as no saddle converged", "neighbours_at_the_top_Å": "O 2.09, O 2.13, O 2.25, O 2.32, O 2.35, O 2.49", "next_site_eV": 3.11, "neighbours_there_Å": "O 2.16, O 2.21, O 2.22, O 2.24, O 2.39, O 2.40, O 3.00", "guest_moves_Å": 2.7, "film's_largest_move_Å": 1.4, "lesser_sites_passed": 1}, {"top_eV": 4.6, "neighbours_at_the_top_Å": "O 2.21, O 2.25, O 2.26, O 2.28, O 2.30, O 2.52, O 2.73", "next_site_eV": 3.52, "neighbours_there_Å": "O 2.15, O 2.26, O 2.35, O 2.39, O 2.44, O 2.49, O 2.52, O 2.52", "guest_moves_Å": 2.9, "film's_largest_move_Å": 1.3, "lesser_sites_passed": 6}, {"top_eV": 4.77, "neighbours_at_the_top_Å": "O 2.18, O 2.18, O 2.33, O 2.36, O 2.38, O 2.54, O 2.77, O 2.97", "next_site_eV": 4.04, "neighbours_there_Å": "O 2.23, O 2.24, O 2.31, O 2.31, O 2.36, O 2.48, O 2.77, O 2.90", "guest_moves_Å": 0.5, "film's_largest_move_Å": 1.8}], "film's_bonds_changed_at_the_end": {"broken": {"Ga–O": 31}, "made": {"Ga–O": 31}}, "lasting_change_in_the_film_eV": 1.85}}}, "doubts": ["Some of these results are doubtful; see the notes after them."], "notes_on_the_results": {"doubts": ["In cell 1 the guest leaves the film damaged, so a lower way probably exists, which may be a collective one.", "In cell 2 the guest leaves the film damaged, so a lower way probably exists, which may be a collective one."]}, "run_times": ["further relaxations at one charge, in r²SCAN at the searches' cutoff, in our DFT code, 2 runs (106 atoms): 50 to 51 s each on one H100.", "a stretch of the search for hops, in r²SCAN at the searches' cutoff, in our DFT code, 5 runs (106 atoms): 282 to 1,412 s each on one H100.", "searches for saddles and their ends with a learned potential, and not DFT, 4 runs (106 atoms): 632 to 677 s each on one shared H100.", "saddles from proposed paths, in r²SCAN at the searches' cutoff, in our DFT code, 2 runs (106 atoms): 116 to 152 s each on one H100.", "bands that could complete a lower chain, in r²SCAN at the searches' cutoff, in our DFT code, 2 runs (106 atoms): 43 to 61 s each on one H100.", "single points in r²SCAN, with the search for lower states, in our DFT code, 8 runs (105 to 106 atoms): 125 to 523 s each on 8 vCPUs (AMD EPYC 9755).", "single points in r²SCAN, then r²SCAN+rVV10, then PBEsol, with the search for lower states, in our DFT code, 5 runs (106 atoms): 106 to 190 s each on 8 vCPUs (AMD EPYC 9755).", "single points in HSE06, then DD-PBE0, with the search for lower states, in our DFT code, 4 runs (106 atoms): 14 to 16 s each on one H100.", "relaxations of the film with the guest taken out, in r²SCAN at the searches' cutoff, in our DFT code, 2 runs (105 atoms): 319 to 776 s each on 4 vCPUs (AMD EPYC 9755).", "single points in HSE06, then DD-PBE0, with the search for lower states, in our DFT code (106 atoms): 276 s on 16 vCPUs (Intel Xeon 6975P-C)."]}